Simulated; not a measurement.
{"formula": "K4CdO3", "space_group": "Cc", "property": "relaxed structure and formation energy", "method": {"name": "r²SCAN", "program": "dft", "known_error": "On oxides and halides in our tests, it missed measured formation enthalpies by 0.07 eV per atom and volumes by 1% on average. Its competing phases and elements may have used any of our builds. Put on one zero, their energies agreed within 0.13 meV per atom in nine of ten, but about one magnetic run in fifty ended in another state."}, "notes": ["The hull is built from a list of measured and predicted phases of these elements, in the same method. Most of those were relaxed by a learned potential and then loosely by DFT, which in a few left the potential's cell as it was.", "A label such as K1 counts that element's sites, in the structure's order.", "The formation energy is relative to bcc K, hcp Cd and O₂ molecules.", "Our list of phases has no other structure of this formula, so none was compared.", "The gap of an oxide of Zn, Cd, In or tetravalent Sn in r²SCAN is often half the real one."], "structure": {"cell": {"a": 12.37, "b": 6.665, "c": 9.308, "beta": 113.63}, "sites": [["K", "4a", 0, 0.1595, 0], ["K", "4a", 0.0969, 0.331, 0.6824], ["K", "4a", 0.1944, 0.2176, 0.3987], ["K", "4a", 0.2717, 0.3419, 0.0823], ["Cd", "4a", 0.3694, 0.1421, 0.8002], ["O", "4a", 0.0369, 0.4933, 0.3962], ["O", "4a", 0.2056, 0.0021, 0.157], ["O", "4a", 0.3243, 0.4423, 0.839]], "relaxed_in": "r²SCAN", "before_relaxation": {"source": "a calculated one from the Alexandria database", "space_group": "Cc", "cell": {"a": 12.726, "b": 6.704, "c": 9.531, "beta": 114.07}, "sites": [["K", "4a", 0, 0.1563, 0], ["K", "4a", 0.0967, 0.3376, 0.6877], ["K", "4a", 0.1908, 0.2158, 0.404], ["K", "4a", 0.277, 0.3359, 0.0956], ["Cd", "4a", 0.3659, 0.145, 0.8062], ["O", "4a", 0.0318, 0.4915, 0.3966], ["O", "4a", 0.2024, 0.0003, 0.1637], ["O", "4a", 0.3205, 0.4455, 0.8495]]}}, "values": {"formation_energy_eV_per_atom": -1.234, "energy_above_hull_meV_per_atom": 39, "cohesive_energy_eV_per_atom": 2.86, "band_gap_eV": 1.51, "gap_is_direct": true, "least_direct_gap_eV": 1.51, "density_g_per_cm3": 2.99, "volume_Å3_per_atom": 21.97, "magnetic_order": "none", "dimensions_of_bonding": 3, "is_polar": true, "nearest_neighbours_Å": {"Cd–O": 2.1, "K–O": 2.54}, "neighbours": {"K1": "3 O (1 at 2.54, 1 at 2.59 and 1 at 2.62 Å) [KO₃, with angles of 107 and 121°]", "K2": "4 O at 2.65 to 2.70 Å [KO₄, with angles of 80 to 138°]", "K3": "4 O at 2.67 to 2.96 Å [KO₄, with angles of 85 to 137°]", "K4": "4 O at 2.60 to 2.93 Å [KO₄, with angles of 86 to 131°]", "Cd": "3 O (1 at 2.10 and 2 at 2.15 Å) [CdO₃ trigonal plane]", "O1, O2 and O3": "1 Cd at 2.10 to 2.15 Å and 5 K at 2.54 to 2.96 Å"}, "shortest_distances_of_other_pairs_Å": {"K–K": 3.34, "K–Cd": 3.34}, "lowest_mixture_of_other_formulas": [{"formula": "K6CdO4", "space_group": "P6_3mc", "share_of_atoms": 0.688, "formation_energy_eV_per_atom": -1.262, "structure_is_from": "the Materials Project"}, {"formula": "K2CdO2", "space_group": "Pbcn", "share_of_atoms": 0.312, "formation_energy_eV_per_atom": -1.298, "structure_is_from": "the Materials Project"}], "energy_above_that_mixture_meV_per_atom": 39}, "notes_on_the_results": {"notes": ["DFT reaches this structure both by itself and after a learned potential has taken the relaxation's first steps. No distortion of lower symmetry was looked for, except any that an order of spins or orbitals brings, so the crystal may be unstable against one.", "No moments survive from a start with parallel spins.", "The band gap is direct, at Γ."]}, "run_times": {"relaxation_and_ground_state": ["The learned potential PET-MAD, first guess at the structure, which DFT may not use (16 atoms): 20 s on 4 vCPUs (Intel Xeon).", "r²SCAN single point, 3 runs (16 atoms): from 24 s (30 k-points, spin-polarised) to 2.5 min (108 k-points) on 4 vCPUs, summing to 3.4 min.", "r²SCAN relaxation, 2 runs (16 atoms): 14 s (18 k-points, 4 steps) and 24 s (30 k-points, 6 steps) on 4 vCPUs (AMD EPYC).", "r²SCAN single point with band energies, 2 runs (16 atoms, 30 k-points): 18 s (bands at 5 k-points) and 37 s (bands at 91 k-points) on 4 vCPUs.", "Together these used 21 vCPU-minutes."]}}